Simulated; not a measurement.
{"formula": "Ga2AsP", "space_group": "R3m", "property": "point defect", "of": {"defect": "As on Ga's site", "site": ["Ga", "3a", 0, 0, 0]}, "method": {"name": "r²SCAN supercell at one k-point, searched from several starting structures in PBEsol, corrected for its size, and set against HSE06's band edges", "program": "VASP 6.6.1, with our DFT code for the band edges and the permittivity, and pydefect 0.10.1 for the correction", "known_error": "This sort of defect wasn't checked systematically, but donors' levels deeper than 0.1 eV were 0.4 eV from measured ones on average, and anion vacancies' 0.6 eV; formation energies were 0.5 eV off for Schottky and Frenkel pairs, nearly all in halides, and a like calculation of neutral oxygen vacancies was 0.8 eV off."}, "notes": ["The remaining notes are on the crystal's structure and ground state.", "The gap in r²SCAN is typically 20 to 30% too narrow, by our tests."], "caution": "The crystal's structure or ground state is in some doubt; see the notes after the results.", "values": {"host_band_gap_eV": 1.85, "stable_charges": [2, 1, 0, -1], "transition_levels": [{"charges": "+2/+1", "above_valence_band_eV": 0.59, "below_conduction_band_eV": 1.26}, {"charges": "+1/0", "above_valence_band_eV": 0.98, "below_conduction_band_eV": 0.88}, {"charges": "0/-1", "above_valence_band_eV": 1.82, "below_conduction_band_eV": 0.04}], "formation_energy_with_fermi_level_at_valence_band_top_eV": {"+2": 0.34, "+1": 0.94, "0": 1.91, "-1": 3.73, "-2": 5.68, "-3": 7.98, "-4": 10.13}, "formation_energy_with_fermi_level_in_mid_gap_eV": 1.86, "growth_for_these_energies": {"favours_the_defect": "most", "chemical_potentials_from_elements_at_0_K_eV": {"As": 0.0, "Ga": -0.91}, "in_equilibrium_with": ["the phases into which the crystal would decompose, in its place", "elemental As", "solid GaP from the Materials Project"]}, "opposite_growth": {"chemical_potentials_from_elements_at_0_K_eV": {"As": -0.91, "Ga": 0.0}, "in_equilibrium_with": ["the phases into which the crystal would decompose, in its place", "elemental Ga", "solid GaP from the Materials Project"], "adds_to_formation_energy_eV": 1.81}, "unpaired_electrons": {"+2": 0, "+1": 1, "0": 0, "-1": 1}, "capture_of_a_carrier": {"charge_before": 0, "captures": "hole", "zero_phonon_line_eV": 0.98, "relaxation_energy_eV": 0.17, "mean_phonon_energy_meV": 26, "huang_rhys_factor": 6.5, "classical_barrier_to_nonradiative_capture_eV": 0.97, "emission_peak_if_radiative_eV": 0.81, "emission_width_at_300_K_eV": 0.23}}, "structure": {"cell": {"a": 3.93, "c": 19.261}, "sites": [["Ga", "3a", 0, 0, 0], ["Ga", "3a", 0, 0, 0.4952], ["As", "3a", 0, 0, 0.6224], ["P", "3a", 0, 0, 0.1226]], "relaxed_in": "r²SCAN", "starting_structure": "a calculated one from the Materials Project"}, "ground_state": {"method": "r²SCAN", "program": "our DFT code", "energy_above_hull_meV_per_atom": 10, "magnetic_order": "none"}, "notes_on_the_results": {"notes": ["Charges from +2 to −4 were calculated, in a supercell of 48 atoms whose images lie 10.4 Å apart. There, at one mean-value k-point, away from Γ, VASP relaxed 25 defect structures with PBEsol, and then, with r²SCAN, the best at each charge that the defect held. A relaxation stops, often at its first step in the second functional, once it is predicted to gain under 4 meV more in the first or 8 meV in the second, and that gain is counted. One that runs out of steps may have up to 50 meV left. The size correction (after Kumagai and Oba) uses a static permittivity of 12.3 to 12.4 by axis. Of two sites it is on the one that is lowest at a charge of +2, by 0.48 eV in PBEsol. Its other charges were started only there, and on another site its levels may differ.", "Aligned by the mean electrostatic potential, HSE06's valence-band top lies 0.20 eV below r²SCAN's, and its conduction-band bottom 0.21 eV above r²SCAN's, whose gap is 1.45 eV with the supercell's settings. Unless it is said below, a deep level stays put while those edges move, so its depth changes by that edge's shift.", "At a charge of +2, it has 1 P at 2.35 Å and 3 As at 2.46 Å, where Ga had 1 P at 2.36 Å and 3 As at 2.42 Å. At a charge of +1, with one unpaired electron and 81% of the atoms' spin on one P and four As, it has 1 P at 2.46 Å and 3 As at 2.51 Å, where Ga had 1 P at 2.36 Å and 3 As at 2.42 Å. At a charge of 0, it has 3 As at 2.53 to 2.58 Å and 1 P at 2.60 Å, where Ga had 1 P at 2.36 Å and 3 As at 2.42 Å. At a charge of −1, with one unpaired electron and 41% of the atoms' spin on one As, it has 1 P at 2.45 Å and 3 As at 2.52 to 3.07 Å, where Ga had 1 P at 2.36 Å and 3 As at 2.42 Å, and lies 0.9 Å off the site.", "At a charge of −2 it or the atoms near it can rearrange, but the best such structure that was found misses being stable by 0.10 eV where it comes nearest: it has 3 As at 2.57 to 3.04 Å, 1 P at 2.59 Å and 1 Ga at 2.66 Å, where Ga had 1 P at 2.36 Å and 3 As at 2.42 Å, and lies 0.9 Å off the site, and one P atom has moved 0.8 Å away from the defect's site.", "These energies put the crystal 10 meV per atom above its competing phases of other formulas, which is within the functional's error, so it is taken as level with them, which narrows the chemical potentials' range or fixes them.", "At a charge of 0 the defect can capture a hole from the valence-band top, which frees 0.98 eV. The atoms then move, by 2.3 amu^½ Å in mass-weighted distance, and give 0.17 eV to phonons, so the emission peaks at 0.81 eV. Of that relaxation, 0.03 eV is the correction for the cell's size, mostly for the ions' polarisation beyond it. The motion and its forces are only those within the cell. By the forces that set off that motion, the phonons' mean energy is 26 meV, and so the Huang–Rhys factor is 6.5. That makes the band 0.16 eV wide at half its height in the cold, and 0.23 eV at 300 K. The two states' parabolas cross 0.97 eV up, which is the classical barrier to capture without light. Any error in HSE06's gap passes into these energies. Stiff modes rule the phonons' mean energy, so the Huang–Rhys factor is a lower bound. In our tests in GaN, this method's emission peaks were 0.15 to 0.9 eV too low.", "At a charge of −3 and −4, where it isn't stable, the last carriers may be the band's own, which only so small a cell holds near the defect. The size correction reaches 2.3 eV, so the energy at a charge of −4 is less sure. The level (0/−1) lies inside r²SCAN's own conduction band, and would leave the gap if it moved with that edge to HSE06's. The level (0/−1) lies so near the conduction-band bottom that the charge −1 may not be stable. Only the nearest neighbours are listed, so longer bonds may be left out.", "The remaining notes are on the crystal's structure and ground state.", "Another structure of this formula, one from Alexandria in space group I-42d, lies 6 meV per atom below the crystal."]}, "run_times": {"this_property": ["Our DFT code, r²SCAN single point (4 atoms, 108 k-points): 2 s on 4 vCPUs (AMD EPYC 9R45).", "Our DFT code, HSE06 single point with band energies (4 atoms, 196 k-points, bands at 1 k-point): 16 s on 16 vCPUs (AMD EPYC).", "Our DFT code, r²SCAN single point with band energies (4 atoms, 256 k-points, bands at 4 k-points): 5 s on 4 vCPUs (Intel Xeon 6975P-C).", "Our DFT code, r²SCAN DFPT Γ-point phonons, permittivity and Born charges with their ground state (4 atoms, 256 k-points, 864-point k-mesh for the density and further k-points of its own for the field's response): 1.8 min on 4 vCPUs (AMD EPYC).", "pydefect, finite-size charge corrections, 29 runs: 2 to 3 s each on 4 vCPUs, summing to 66 s.", "Its runs, timed or not, include those on the perfect crystal, and any on an element, but not those behind its hull of competing phases."]}}